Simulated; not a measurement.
{"formula": "YRu4Si2", "space_group": "P4_2/mnm", "property": "orbital make-up of the electronic states", "method": {"name": "r²SCAN, with Löwdin's projections of the states", "program": "our DFT code", "known_error": "In our tests on 61 crystals, our DFT code and VASP agreed within 0.05 eV on a centre and 1 point on a share nine times in ten, but another choice of orbitals often changes a share by 10 to 60% of itself, and typically moves a centre by 0.1 eV, or by 0.3 for an early metal's d and 0.7 for a metal's p."}, "notes": ["Our DFT code projects the states on free atoms' orbitals, made orthogonal by Löwdin's method, and our own script averages over energy, so counts and shares are approximate.", "A shell's centre is the mean energy of the middle 80% of its filled states, over all its element's atoms, and its marks are the means around their 10% and 90% points. Its count includes its share of the bonds, so a formally empty shell has one too.", "Energies are from the Fermi level, and states are counted down to −12 eV, or −17 for Y 4d and Si 3p. A shell may have gaps between its marks, so its centre is a mean and needn't be a level. Weight in a distant band can pull a mark far out, and the centre too.", "Densities of states are of both spins, and are converged to about 5%, except beside narrow peaks and in dips. Those at the Fermi level are averaged over about 0.1 eV, so beside a steep edge they take in its tail.", "The rest of the states lies in shells that aren't named, such as most elements' outer s, or in no orbital, as between the atoms. Most metals' empty p shells aren't projected on, so their neighbours' counts and shares take in part of that weight.", "The d shell of Y is wide enough to take in part of the neighbours' states, so its weight in the filled states and at the Fermi level can be too high."], "values": {"filled_shells": {"Y 4d": {"electrons_per_atom": 2.2, "centre_eV": -2.59, "lower_mark_eV": -7.3, "upper_mark_eV": -0.5}, "Ru 4d": {"electrons_per_atom": 7.3, "centre_eV": -2.91, "lower_mark_eV": -5.3, "upper_mark_eV": -0.7}, "Si 3p": {"electrons_per_atom": 2.7, "centre_eV": -3.85, "lower_mark_eV": -5.7, "upper_mark_eV": -1.3}}, "states_at_the_fermi_level_per_eV_per_atom": 0.76, "mean_states_per_eV_per_atom_in_ranges_from_the_fermi_level": {"−1.5 to 0 eV": 0.79, "−0.3 to 0 eV": 0.71, "0 to 0.3 eV": 0.7, "0 to 1.5 eV": 0.65}, "shares_at_the_fermi_level_percent": {"Ru 4d": 82, "Y 4d": 7, "Si 3p": 5, "the rest": 7}, "states_at_the_fermi_level_per_eV_per_atom_of_its_element": {"Y 4d": 0.35, "Ru 4d": 1.09, "Si 3p": 0.13}}, "structure": {"cell": {"a": 7.469, "c": 3.844}, "sites": [["Y", "2a", 0, 0, 0], ["Ru", "8i", 0.1591, 0.5786, 0], ["Si", "4f", 0.2816, 0.2816, 0]], "relaxed_in": "r²SCAN", "starting_structure": "a calculated one from the Alexandria database"}, "ground_state": {"method": "r²SCAN", "program": "our DFT code", "energy_above_hull_meV_per_atom": 53, "magnetic_order": "none"}, "notes_on_the_results": {"notes": ["Within 1.5 eV of the Fermi level the density of states, per eV and atom and averaged over about 0.1 eV, is highest (1.19) at the lower end of that range. Within 1.5 eV of the Fermi level it is lowest (0.41) at +0.70 eV."]}, "run_times": {"this_property": ["Our DFT code, r²SCAN single point with density of states (14 atoms, 225 k-points, 1,377-point k-mesh for the density of states): 26 s on 16 vCPUs (Intel Xeon)."]}}